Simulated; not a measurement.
{"material": "amorphous In₇₀Si₃₀ oxide", "nominal_atomic_percent": {"In": 26.42, "O": 62.26, "Si": 11.32}, "how_its_cells_were_made": "The learned potential PET-MAD-S 1.6 cooled 6 melts of about 98 atoms (starting temperature 3400 to 4000 K) at 74 to 87 K/ps, with its pressure corrected to DFT's, to 45% of their starting temperature, and then to 300 K in a few ps. VASP, in r²SCAN+rVV10 without spin, then relaxed each glass's atoms and volume at 0 K. Springs kept the hot anions from pairing. So fast a quench leaves more disorder than a real glass has, and the composition may really crystallise or unmix.", "cell": "Number 5 of 6. One cell's values scatter about the glass's.", "atoms_in_the_cell": {"In": 26, "O": 63, "Si": 12}, "structure": {"method": "A learned potential's quench, last relaxed in r²SCAN+rVV10 by our DFT code.", "cubic_cell_side_angstrom": 10.94, "positions_angstrom": {"In": [[6.88, 3.06, 10.79], [2.15, 3.76, 3.73], [3.99, 0.61, 0.1], [4.86, 7.98, 7.19], [7.24, 6.25, 2.02], [10.83, 1.24, 2.4], [3.8, 6.44, 2.0], [7.87, 9.1, 7.16], [1.91, 4.62, 7.63], [10.88, 7.5, 7.12], [9.63, 4.3, 8.43], [5.73, 8.67, 4.0], [7.17, 10.93, 1.3], [0.87, 1.45, 9.84], [9.72, 9.27, 10.13], [1.97, 9.19, 1.12], [10.17, 4.0, 5.03], [2.16, 1.64, 6.41], [1.59, 4.03, 0.06], [5.74, 8.38, 10.44], [3.2, 0.55, 3.71], [5.61, 2.69, 5.02], [1.74, 9.72, 8.48], [9.7, 8.91, 2.45], [1.22, 6.88, 4.03], [5.27, 0.14, 7.2]], "O": [[2.96, 2.42, 10.23], [8.39, 9.35, 0.82], [6.06, 9.34, 8.47], [8.84, 7.37, 6.36], [6.49, 1.97, 6.85], [0.57, 3.54, 9.07], [6.92, 3.17, 3.56], [4.99, 4.42, 5.71], [3.24, 5.66, 4.08], [0.54, 2.29, 0.73], [7.66, 7.62, 3.78], [2.66, 5.32, 9.61], [6.03, 9.48, 6.0], [2.13, 10.48, 10.35], [1.96, 7.67, 8.74], [4.13, 2.76, 3.4], [8.75, 5.42, 4.58], [9.62, 2.9, 3.23], [1.31, 3.42, 5.83], [5.34, 4.91, 1.94], [8.17, 1.31, 5.11], [2.23, 7.7, 2.51], [10.23, 7.72, 4.17], [10.93, 5.48, 7.12], [9.33, 6.89, 1.72], [3.19, 10.81, 1.84], [5.37, 3.49, 9.46], [5.12, 7.04, 5.37], [0.54, 5.01, 3.78], [0.34, 10.16, 1.93], [1.26, 0.72, 7.98], [3.67, 9.35, 4.37], [9.18, 10.91, 3.1], [3.16, 6.06, 6.71], [3.01, 4.17, 1.66], [1.51, 1.81, 3.58], [3.35, 7.55, 0.15], [5.43, 10.09, 0.52], [4.61, 7.13, 9.03], [8.64, 2.77, 9.52], [10.64, 9.2, 8.2], [1.54, 8.13, 5.72], [7.99, 1.88, 1.45], [7.19, 0.79, 10.15], [3.32, 3.03, 7.68], [7.95, 4.33, 1.41], [6.72, 10.56, 3.49], [1.75, 10.77, 5.32], [8.5, 0.69, 7.79], [7.86, 5.38, 8.54], [0.67, 5.58, 0.98], [3.36, 9.54, 7.03], [8.34, 8.05, 9.02], [7.0, 6.72, 10.79], [8.67, 9.78, 5.4], [5.16, 2.32, 1.05], [4.46, 0.99, 8.9], [5.55, 7.61, 2.17], [4.16, 1.15, 5.57], [9.88, 0.42, 9.99], [9.11, 3.09, 6.69], [0.14, 8.06, 0.21], [9.62, 6.07, 10.19]], "Si": [[4.15, 5.72, 5.47], [8.55, 1.15, 9.4], [8.14, 3.1, 2.53], [3.08, 6.88, 9.61], [8.14, 10.83, 4.33], [4.11, 2.62, 9.03], [4.53, 3.5, 1.97], [8.12, 6.53, 9.6], [2.56, 9.4, 5.55], [10.45, 6.57, 0.59], [8.83, 7.0, 4.75], [8.1, 1.81, 6.64]]}}, "density": {"method": "The volume that VASP's r²SCAN+rVV10 gave after the learned potential's quench.", "known_error": "It was 4% from the measured density (root mean square) in 45 oxide glasses and dense films.", "g_per_cm3": 5.49}, "thermal_conductivity": {"method": "Calculated by the harmonic theory of Allen and Feldman, in r²SCAN+rVV10 without spin, by our plane-wave PAW DFT code. That relaxed the cell's atoms again at its volume, to 0.003 eV/Å, and found its force constants by perturbation theory, at 500 eV and Γ. They were interpolated to 4×4×4 wavevectors, with the long-ranged forces of the Born charges. A mode's diffusivity sums its couplings to the others by the heat flux, and we gave that sum's delta function a Gaussian's standard deviation of 1.1 meV, which is four spacings of the lower half of the modes. The modes have Bose–Einstein statistics, and the structure is frozen at every temperature. Anharmonicity, the long free paths of sound waves, any electrons' heat and a film's interfaces are left out.", "known_error": "It usually reads low, and it failed its check on films. For about 55 bulk oxide glasses at room temperature, it gave a median 0.8 of the measured value, and 0.65 to 1.1 for eight in ten. About a quarter of those were measured as diffusivities, which we multiplied by our own heat capacities. For 19 oxide and nitride films the median was 0.8 too, but that range was 0.5 to 1.6, and it predicted the changes between one laboratory's films no better than assuming none. In–Zn and In–Ga–Zn oxides read 0.45 to 0.75, and no oxide of Hf or Zr could be checked. Other temperatures are nearly unchecked, and the cold values can be much lower still, as Si₃N₄'s was at 100 K.", "at_300_k_w_per_m_k": 0.616, "along_x_y_and_z_at_300_k_w_per_m_k": [0.564, 0.625, 0.659], "by_temperature_w_per_m_k": {"100 K": 0.375, "150 K": 0.475, "200 K": 0.54, "250 K": 0.585, "300 K": 0.616, "400 K": 0.656, "500 K": 0.679, "600 K": 0.693}}, "dielectric_response": {"method": "Perturbation theory in r²SCAN+rVV10 by our DFT code, on a shifted 2×2×2 mesh, with the ions' part from the harmonic modes at Γ. One soft mode can dominate that part in a cell.", "known_error": "These weren't themselves checked against measurements. In 356 oxide cells both constants were a median 2% above those of a method in VASP, whose static constant erred by about 25% against measured oxides. That one was 1.6 to 1.8 times too high for five of nine films with much La or Zr, and only 0.4 to 0.6 of the four highest measured constants, those of Nb₂O₅, SrTa₂O₆, LaLuO₃ and a bismuth borate.", "electronic_dielectric_constant": 3.61, "static_dielectric_constant": 14.2, "mean_born_charges_e": {"In": 3.25, "O": -1.95, "Si": 3.19}}, "run_times": ["r²SCAN+rVV10 relaxation, perturbation theory with a field and Allen–Feldman sums in our DFT code (101 atoms): 497 s on 16 vCPUs (AMD EPYC)."]}